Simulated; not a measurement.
{"material": "Ru(0001) on Sr-ended SrHfO₃(010) (orthorhombic perovskite structure)", "family": "metal films on oxides and halides", "design": {"metal": "Ru(0001)", "substrate": "SrHfO3(010):Sr"}, "interface": "Ru(0001) on Sr-ended SrHfO₃(010) (orthorhombic perovskite structure)", "metal_structure": "hcp", "model": "A clean film on a clean face, at 0 K. It is strained to a common cell with at least six of its atoms to a layer, and never to a smaller one or a multiple of that, even where the two lattices match, so it usually meets the face at many different sites. The work of adhesion is the work to part them, or twice the metal's surface energy if that is less. The contact angle follows from it by the Young–Dupré equation.", "method": "r²SCAN+rVV10 with PAW at 450 eV, in the DFT code. The learned potential PET-MAD searched for the face's reconstruction and the film's placing, and DFT relaxed the lowest that it found, with the ceramic's lower half held and the film's outer layers rigid. There is no dipole correction. Each material's crystal and surface energy, and an insulator's band edges, were calculated once beforehand, and aren't among this design's timed runs.", "check_against_measurements": {"summary": "The work of adhesion was compared with published wetting, mostly read at second hand (Harding 1970, Ogino 1973, Li 1992, Gladkikh 2015, and others). Nearly all is of liquid drops, whose works were divided by 0.78, the median ratio of the liquids' measured tensions to the calculated surface energies. On 46 pairs, changes were 0.73 J/m² off, against 0.84 for predicting none, but changes of substrate alone were no better than predicting none, and Fe, Co and Ni on silica came out about 1 J/m² too low. So the least change is supported only for a change of metal. A single contact angle, fitted to all pairs, does better, at 0.60. Pairs that reacted in the laboratory were left out, though some are allowed here, such as Ti on MgO. The angle was not scored, and the height and the barrier are unchecked. Three pairs that were found later, on Y₂O₃ and BaTiO₃, were missed by 0.4 to 0.6 J/m², and leave those figures nearly as they are. Only 16 of the listed crystals were compared, so the rest are unchecked, as are films of Sb, Bi and compounds.", "properties": {"work of adhesion": {"bar": "missed, with an error in a change of 0.73 J/m² where at most 0.45 was allowed, and 73% of signs right where 80% were needed", "least_change_taken_as_resolved": "0.8 J/m²"}}, "failed": {"a work of adhesion's change between two substrates": "an error in a change of 0.68 J/m², against a bar of 0.45 and 0.60 for predicting no change"}}, "known_limit": "The work to part is the strained film's, while the metal's surface energy is the unstrained one. The contact angle, the cap on the work of adhesion and any interface energy therefore mix the two, and may be biased where the strain changes the film's area by over 5%, as it does in this cell. The size of that bias wasn't calculated.", "warnings": ["This face's ending names its highest atoms, or an ionic crystal's highest cation, which needn't make up its whole outer plane."], "work_of_adhesion_J_per_m2": 1.07, "work_to_part_J_per_m2": 1.07, "work_to_part_before_sides_relax_J_per_m2": 1.44, "work_to_part_by_PET_MAD_J_per_m2": 0.72, "given_back_as_sides_relax_J_per_m2": {"film": 0.21, "ceramic": 0.16}, "contact_angle_degrees": 132, "metal_surface_energy_J_per_m2": 3.24, "ceramic_surface_energy_mean_of_both_faces_J_per_m2": 1.52, "first_layer_above_highest_ceramic_atom_angstrom": 2.36, "first_layer_to_nearest_ceramic_atom": {"Ru–Sr": {"least_angstrom": 2.8, "mean_angstrom": 3.16, "film_atoms": 15, "film_atoms_near_the_least": 6, "near_means_within_angstrom": 0.35}, "Ru–O": {"least_angstrom": 2.31, "mean_angstrom": 2.92, "film_atoms": 15, "film_atoms_near_the_least": 6, "near_means_within_angstrom": 0.35}, "Ru–Hf": {"least_angstrom": 4.31, "mean_angstrom": 4.72, "film_atoms": 15, "film_atoms_near_the_least": 6, "near_means_within_angstrom": 0.35}}, "in_the_top_angstrom_of_a_cell_of_the_bare_face": "2 O and 2 Sr", "area_angstrom2": 99.8, "film_principal_strains": [0.0483, 0.0084], "angle_as_laid_between_film_shortest_in_plane_bond_and_face_shortest_repeat_degrees": 15.9, "k_mesh": [3, 2, 1], "electron_barrier_with_HSE06_edges_eV": 2.43, "ceramic_HSE06_gap_on_its_mesh_eV": 5.88, "barrier_range_over_the_middle_atoms_eV": 0.87, "barrier_definition": "The bulk's HSE06 conduction edge, lined up on the electrostatic potential at the slab's middle atoms, less the slab's r²SCAN+rVV10 Fermi level. The range is the span of those atoms' line-ups. That span is between single sites of a thin, relaxed slab, and isn't the mean's error. In 173 test designs the innermost atoms alone moved the mean by at most about 0.25 eV.", "bulk_HSE06_and_r2SCAN_edges_seconds_on_16_CPUs": 79, "crystals": ["SrHfO₃ is indexed in Pnma, with a = 5.781 Å, b = 8.139 Å, c = 5.754 Å, as DFT relaxed it. It started from the Materials Project's entry mp-3378, which PET-MAD relaxed first."], "structure_relaxed_by_PET_MAD": {"cell_angstrom": [[5.754, 5.781, 0.0], [-11.507, 5.781, 0.0], [0.0, 0.0, 26.072]], "elements": ["Sr", "Sr", "Sr", "Sr", "Sr", "Sr", "O", "O", "O", "O", "O", "O", "O", "O", "O", "O", "O", "O", "Hf", "Hf", "Hf", "Hf", "Hf", "Hf", "O", "O", "O", "O", "O", "O", "Sr", "Sr", "Sr", "Sr", "Sr", "Sr", "O", "O", "O", "O", "O", "O", "O", "O", "O", "O", "O", "O", "Hf", "Hf", "Hf", "Hf", "Hf", "Hf", "O", "O", "O", "O", "O", "O", "Ru", "Ru", "Ru", "Ru", "Ru", "Ru", "Ru", "Ru", "Ru", "Ru", "Ru", "Ru", "Ru", "Ru", "Ru", "Ru", "Ru", "Ru", "Ru", "Ru", "Ru", "Ru", "Ru", "Ru", "Ru", "Ru", "Ru", "Ru", "Ru", "Ru", "Ru", "Ru", "Ru", "Ru", "Ru", "Ru", "Ru", "Ru", "Ru", "Ru", "Ru", "Ru", "Ru", "Ru", "Ru", "Ru", "Ru", "Ru", "Ru", "Ru", "Ru", "Ru", "Ru", "Ru", "Ru", "Ru", "Ru", "Ru", "Ru", "Ru"], "positions_angstrom": [[0.024, 5.835, 11.605], [-5.857, 5.872, 11.585], [-0.059, 0.079, 11.585], [-2.921, 2.936, 11.611], [-2.815, 8.723, 11.614], [2.983, 2.951, 11.557], [-0.467, 2.823, 11.839], [-0.2, 8.356, 11.835], [-5.865, 8.785, 11.864], [-2.422, 5.718, 11.842], [-8.528, 5.553, 11.866], [3.084, 6.058, 11.838], [1.598, 7.384, 9.853], [-4.18, 7.34, 10.034], [1.569, 1.583, 10.062], [-4.474, 4.477, 10.068], [-4.503, 10.289, 9.878], [1.341, 4.429, 10.053], [-2.865, 5.756, 9.835], [-8.679, 5.758, 9.822], [2.87, 5.802, 9.804], [-5.747, 2.853, 9.804], [-5.717, 8.678, 9.819], [-0.02, 2.879, 9.832], [-1.253, 1.259, 9.471], [-1.316, 7.083, 9.465], [-7.076, 7.095, 9.664], [-1.585, 4.179, 9.474], [-7.327, 4.194, 9.595], [4.158, 4.18, 9.61], [-2.844, 2.738, 7.725], [-2.844, 8.519, 7.725], [-8.598, 8.519, 7.725], [-0.032, 5.629, 7.725], [-5.786, 5.629, 7.725], [-5.786, 11.41, 7.725], [2.471, 5.868, 7.725], [-3.282, 5.868, 7.725], [-9.036, 5.868, 7.725], [-5.348, 2.977, 7.725], [-5.348, 8.758, 7.725], [0.405, 2.977, 7.725], [-1.515, 4.258, 6.043], [-7.269, 4.258, 6.043], [-7.269, 10.039, 6.043], [-1.362, 1.368, 6.042], [-1.362, 7.149, 6.042], [-7.115, 7.149, 6.042], [-5.697, 2.867, 5.801], [-5.697, 8.648, 5.801], [0.056, 2.867, 5.801], [-2.933, 5.758, 5.801], [-8.687, 5.758, 5.801], [2.821, 5.758, 5.801], [-4.426, 4.439, 5.5], [-4.426, 10.22, 5.5], [1.328, 4.439, 5.5], [1.549, 7.33, 5.503], [-4.205, 7.33, 5.503], [-9.958, 7.33, 5.503], [-5.344, 9.064, 14.118], [-3.263, 11.105, 14.111], [-6.003, 11.795, 14.405], [-8.634, 12.395, 14.126], [-11.462, 13.54, 14.124], [-14.072, 14.087, 14.41], [-1.42, 12.968, 14.335], [-4.088, 13.727, 14.357], [-6.62, 14.441, 14.117], [-9.605, 15.402, 14.328], [-12.174, 16.058, 14.382], [-7.943, 9.871, 14.379], [-4.76, 16.314, 14.317], [-7.726, 17.239, 14.102], [-10.248, 17.995, 14.371], [-3.757, 9.536, 16.254], [-1.829, 11.412, 16.324], [-4.411, 12.126, 16.334], [-7.218, 13.014, 16.273], [-9.839, 13.666, 16.21], [-12.476, 14.448, 16.362], [0.138, 13.383, 16.324], [-2.537, 14.084, 16.368], [-5.276, 14.862, 16.339], [-7.873, 15.644, 16.212], [-10.62, 16.43, 16.394], [-6.337, 10.192, 16.342], [-9.068, 11.064, 16.345], [-11.788, 11.822, 16.189], [-8.646, 18.278, 16.355], [-5.244, 9.099, 18.444], [-3.326, 11.026, 18.444], [-6.011, 11.796, 18.444], [-8.696, 12.567, 18.444], [-11.381, 13.338, 18.444], [-14.066, 14.109, 18.444], [-1.408, 12.953, 18.444], [-4.093, 13.724, 18.444], [-6.778, 14.494, 18.444], [-9.463, 15.265, 18.444], [-12.148, 16.036, 18.444], [-7.929, 9.869, 18.444], [-4.86, 16.421, 18.444], [-7.546, 17.192, 18.444], [-10.231, 17.963, 18.444], [-3.71, 9.484, 20.572], [-1.792, 11.411, 20.572], [-4.477, 12.182, 20.572], [-7.162, 12.953, 20.572], [-9.847, 13.724, 20.572], [-12.532, 14.494, 20.572], [0.126, 13.338, 20.572], [-2.559, 14.109, 20.572], [-5.244, 14.88, 20.572], [-7.929, 15.65, 20.572], [-10.614, 16.421, 20.572], [-6.395, 10.255, 20.572], [-9.08, 11.026, 20.572], [-11.765, 11.796, 20.572], [-8.696, 18.348, 20.572]]}, "structure_relaxed_by_DFT": {"cell_angstrom": [[5.754, 5.781, 0.0], [-11.507, 5.781, 0.0], [0.0, 0.0, 26.072]], "elements": ["Sr", "Sr", "Sr", "Sr", "Sr", "Sr", "O", "O", "O", "O", "O", "O", "O", "O", "O", "O", "O", "O", "Hf", "Hf", "Hf", "Hf", "Hf", "Hf", "O", "O", "O", "O", "O", "O", "Sr", "Sr", "Sr", "Sr", "Sr", "Sr", "O", "O", "O", "O", "O", "O", "O", "O", "O", "O", "O", "O", "Hf", "Hf", "Hf", "Hf", "Hf", "Hf", "O", "O", "O", "O", "O", "O", "Ru", "Ru", "Ru", "Ru", "Ru", "Ru", "Ru", "Ru", "Ru", "Ru", "Ru", "Ru", "Ru", "Ru", "Ru", "Ru", "Ru", "Ru", "Ru", "Ru", "Ru", "Ru", "Ru", "Ru", "Ru", "Ru", "Ru", "Ru", "Ru", "Ru", "Ru", "Ru", "Ru", "Ru", "Ru", "Ru", "Ru", "Ru", "Ru", "Ru", "Ru", "Ru", "Ru", "Ru", "Ru", "Ru", "Ru", "Ru", "Ru", "Ru", "Ru", "Ru", "Ru", "Ru", "Ru", "Ru", "Ru", "Ru", "Ru", "Ru"], "positions_angstrom": [[0.022, 5.85, 11.576], [-5.846, 5.877, 11.536], [-0.077, 0.068, 11.539], [-2.907, 2.948, 11.592], [-2.805, 8.741, 11.566], [2.971, 2.947, 11.513], [-0.465, 2.832, 11.825], [-0.218, 8.381, 11.833], [-5.908, 8.755, 11.861], [-2.41, 5.702, 11.823], [-8.474, 5.59, 11.857], [3.09, 6.054, 11.837], [1.581, 7.371, 9.866], [-4.195, 7.327, 10.028], [1.552, 1.568, 10.047], [-4.455, 4.468, 10.059], [-4.462, 10.257, 9.906], [1.355, 4.422, 10.043], [-2.859, 5.759, 9.824], [-8.671, 5.768, 9.804], [2.868, 5.808, 9.792], [-5.74, 2.863, 9.794], [-5.716, 8.677, 9.803], [-0.02, 2.885, 9.819], [-1.272, 1.28, 9.466], [-1.33, 7.108, 9.478], [-7.096, 7.124, 9.632], [-1.57, 4.193, 9.466], [-7.3, 4.224, 9.582], [4.189, 4.211, 9.608], [-2.844, 2.738, 7.725], [-2.844, 8.519, 7.725], [-8.598, 8.519, 7.725], [-0.032, 5.629, 7.725], [-5.786, 5.629, 7.725], [-5.786, 11.41, 7.725], [2.471, 5.868, 7.725], [-3.282, 5.868, 7.725], [-9.036, 5.868, 7.725], [-5.348, 2.977, 7.725], [-5.348, 8.758, 7.725], [0.405, 2.977, 7.725], [-1.515, 4.258, 6.043], [-7.269, 4.258, 6.043], [-7.269, 10.039, 6.043], [-1.362, 1.368, 6.042], [-1.362, 7.149, 6.042], [-7.115, 7.149, 6.042], [-5.697, 2.867, 5.801], [-5.697, 8.648, 5.801], [0.056, 2.867, 5.801], [-2.933, 5.758, 5.801], [-8.687, 5.758, 5.801], [2.821, 5.758, 5.801], [-4.426, 4.439, 5.5], [-4.426, 10.22, 5.5], [1.328, 4.439, 5.5], [1.549, 7.33, 5.503], [-4.205, 7.33, 5.503], [-9.958, 7.33, 5.503], [-5.334, 9.073, 14.076], [-3.279, 11.09, 14.076], [-5.982, 11.779, 14.329], [-8.624, 12.405, 14.099], [-11.465, 13.509, 14.106], [-14.078, 14.072, 14.334], [-1.411, 12.952, 14.263], [-4.094, 13.723, 14.302], [-6.631, 14.432, 14.098], [-9.569, 15.361, 14.284], [-12.152, 16.022, 14.311], [-7.946, 9.88, 14.316], [-4.768, 16.307, 14.263], [-7.707, 17.234, 14.088], [-10.229, 17.948, 14.311], [-3.738, 9.509, 16.2], [-1.811, 11.401, 16.239], [-4.443, 12.14, 16.278], [-7.182, 12.97, 16.22], [-9.83, 13.671, 16.176], [-12.506, 14.46, 16.293], [0.139, 13.358, 16.239], [-2.539, 14.085, 16.28], [-5.261, 14.868, 16.264], [-7.886, 15.632, 16.183], [-10.612, 16.409, 16.308], [-6.356, 10.22, 16.285], [-9.082, 11.046, 16.26], [-11.781, 11.806, 16.172], [-8.667, 18.304, 16.291], [-5.245, 9.095, 18.332], [-3.327, 11.022, 18.332], [-6.012, 11.793, 18.332], [-8.697, 12.564, 18.332], [-11.382, 13.334, 18.332], [-14.068, 14.105, 18.332], [-1.409, 12.949, 18.332], [-4.094, 13.72, 18.332], [-6.779, 14.491, 18.332], [-9.464, 15.262, 18.332], [-12.15, 16.032, 18.332], [-7.93, 9.866, 18.332], [-4.862, 16.418, 18.332], [-7.547, 17.188, 18.332], [-10.232, 17.959, 18.332], [-3.711, 9.48, 20.46], [-1.793, 11.408, 20.46], [-4.478, 12.178, 20.46], [-7.163, 12.949, 20.46], [-9.848, 13.72, 20.46], [-12.533, 14.491, 20.46], [0.125, 13.334, 20.46], [-2.56, 14.105, 20.46], [-5.245, 14.876, 20.46], [-7.93, 15.647, 20.46], [-10.615, 16.418, 20.46], [-6.396, 10.251, 20.46], [-9.081, 11.022, 20.46], [-11.766, 11.793, 20.46], [-8.697, 18.345, 20.46]]}, "run_times": ["search of a film's placings with PET-MAD (120 atoms): 106 s on 16 vCPUs (AMD EPYC).", "r²SCAN+rVV10 relaxation of a slab, 5 runs (60 to 120 atoms): 33 to 425 s each on 16 vCPUs (AMD EPYC).", "r²SCAN+rVV10 levels of a slab (120 atoms): 80 s on 16 vCPUs (AMD EPYC)."]}